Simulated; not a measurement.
{"formula": "PdS2", "space_group": "Pbca", "property": "point defect", "of": {"defect": "Se on S's site"}, "method": {"name": "r²SCAN+rVV10 supercell at one k-point, searched from several starting structures in PBEsol, corrected for its size, and set against HSE06's band edges", "program": "VASP 6.6.1, with our DFT code for the band edges and the permittivity, and pydefect 0.10.1 for the correction", "known_error": "This sort of defect wasn't checked systematically, but donors' levels deeper than 0.1 eV were 0.4 eV from measured ones on average, and anion vacancies' 0.6 eV; formation energies were 0.5 eV off for Schottky and Frenkel pairs, nearly all in halides, and a like calculation of neutral oxygen vacancies was 0.8 eV off; those tests had no host whose gap r²SCAN closes."}, "notes": ["An electron that might trap itself beside it wasn't sought. Only the nearest neighbours are listed, so longer bonds may be left out."], "caution": "Some of these results are doubtful; see the notes after them.", "values": {"host_band_gap_eV": 0.86, "stable_charges": [0], "transition_levels": [], "formation_energy_with_fermi_level_at_valence_band_top_eV": {"0": 0.09}, "formation_energy_with_fermi_level_in_mid_gap_eV": 0.09, "growth_for_these_energies": {"favours_the_defect": "most", "chemical_potentials_from_elements_at_0_K_eV": {"Se": 0.0, "S": -0.03}, "in_equilibrium_with": ["solid PdSe₂ (structure by analogy)"]}}, "structure": {"cell": {"a": 5.479, "b": 5.562, "c": 7.511}, "sites": [["Pd", "4a", 0, 0, 0], ["S", "8c", 0.1049, 0.1104, 0.4175]], "relaxed_in": "r²SCAN+rVV10", "starting_structure": "a measured one from the Crystallography Open Database"}, "ground_state": {"method": "r²SCAN+rVV10", "program": "our DFT code", "energy_above_hull_meV_per_atom": 0, "magnetic_order": "none"}, "notes_on_the_results": {"notes": ["Charges from +2 to −2 were calculated, in a supercell of 48 atoms whose images lie 10.8 Å apart. There, at one mean-value k-point, away from Γ, VASP relaxed 14 defect structures with PBEsol, and then, with r²SCAN+rVV10, the best at each charge that the defect held. A relaxation stops, often at its first step in the second functional, once it is predicted to gain under 4 meV more in the first or 8 meV in the second, and that gain is counted. One that runs out of steps may have up to 50 meV left. The size correction (after Kumagai and Oba) uses a static permittivity of 6.8 to 16.5 by axis. That permittivity may not be converged.", "Aligned by the mean electrostatic potential, HSE06's valence-band top lies 0.53 eV below r²SCAN+rVV10's, and its conduction-band bottom 0.26 eV above r²SCAN+rVV10's, whose gap is 0.07 eV with the supercell's settings. Unless it is said below, a deep level stays put while those edges move, so its depth changes by that edge's shift.", "The defect is neutral at every Fermi level, with no level in the gap.", "At a charge of 0, it has 1 S at 2.23 Å and 2 Pd at 2.41 to 2.45 Å, where S had 1 S at 2.09 Å and 2 Pd at 2.33 Å.", "With the Fermi level at the valence-band top, the formation energy is 3.29 eV at a charge of −2. By these runs that charge is never stable, and in a larger cell the defect may not keep it.", "The remaining notes are on the crystal's structure and ground state.", "Learned potentials relaxed some other structures of this formula and put them higher, and DFT didn't calculate them, so one may still be lower.", "In r²SCAN+rVV10, a gap as narrow as this crystal's is often half the real one, or less."]}, "run_times": {"this_property": ["Our DFT code, r²SCAN single point, 2 runs (12 atoms): 6 s (36 k-points) and 14 s (200 k-points) on 4 vCPUs (Intel Xeon).", "Our DFT code, r²SCAN single point with band energies, 3 runs (12 atoms, 96 k-points): from 10 s (bands at 4 k-points) to 24 s (bands at 117 k-points) on 4 vCPUs (Intel Xeon 6975P-C), summing to 47 s.", "Our DFT code, r²SCAN single point with band energies (12 atoms, 96 k-points, bands at 16 k-points): 3 s on one H100 GPU.", "Our DFT code, HSE06 single point with band energies (12 atoms, 64 k-points, bands at 4 k-points): 50 s on 16 vCPUs (AMD EPYC).", "Our DFT code, HSE06 single point (12 atoms, 64 k-points): 26 s on 16 vCPUs (AMD EPYC).", "Our DFT code, r²SCAN DFPT Γ-point phonons, permittivity and Born charges with their ground state (12 atoms, 96 k-points, further k-points of its own for the field's response): 5 s on one H100 GPU.", "pydefect, finite-size charge corrections, 14 runs: 2 s each on 4 vCPUs (Intel Xeon), summing to 28 s.", "Its runs, timed or not, include those on the perfect crystal, and any on an element, but not those behind its hull of competing phases."]}}